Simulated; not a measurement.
{"formula": "KSbSe2", "space_group": "P-1", "property": "an insulator's optical gap, which is its quasiparticle gap less the exciton's binding", "method": {"name": "G₀W₀ with the Wannier–Mott model, starting from the crystal as relaxed in r²SCAN+rVV10", "program": "dft", "as_run": ["Optical gap by G₀W₀, with the Wannier–Mott model in place of the Bethe–Salpeter equation, in the DFT code, from r²SCAN's states on its structure from r²SCAN+rVV10. Spin–orbit coupling, phonons and the ions' screening are left out."], "by_quantity": ["optical gap: G₀W₀ and the Wannier–Mott model, for the lowest exciton, which may be dark or indirect; with the binding by the Wannier–Mott model"], "in_general": "The lowest singlet exciton's binding energy is taken off G₀W₀'s gap from r²SCAN, which copper can make 1 eV too low. Spin–orbit coupling, phonons and the ions' screening are left out. The result missed 45 measured optical gaps above 3 eV by 0.4 eV on average, against HSE06's 0.8. It was 0.3 eV too high in d⁰ and f⁰ oxides under 5 eV, probably partly because our basis is incomplete, and averaged 0.3 too low above 5 eV. The DFT code calculates the quasiparticle levels and solves the equation. Our own scripts extrapolate both in k-points and basis, subtract the binding from the gap, and use the Wannier–Mott formula for an exciton that is too wide.", "caveats": ["No parameter was fitted to measurement, but r²SCAN is G₀W₀'s usual start here because it came nearest to measured gaps in tests, which may have included this crystal."]}, "notes": ["Optical gap by G₀W₀, with the Wannier–Mott model in place of the Bethe–Salpeter equation, in the DFT code, from r²SCAN's states on its structure from r²SCAN+rVV10. Spin–orbit coupling, phonons and the ions' screening are left out."], "caution": "Some of these results are doubtful; see the notes after them.", "structure": {"cell": {"a": 6.435, "b": 6.435, "c": 12.427, "alpha": 99.34, "beta": 99.13, "gamma": 103.32}, "sites": [["K", "2i", 0.063, 0.3236, 0.1538], ["K", "2i", 0.4125, 0.7244, 0.5868], ["Sb", "2i", 0.0772, 0.1989, 0.65], ["Sb", "2i", 0.4897, 0.7742, 0.087], ["Se", "2i", 0.0681, 0.216, 0.4066], ["Se", "2i", 0.1009, 0.2142, 0.8796], ["Se", "2i", 0.4757, 0.8155, 0.8628], ["Se", "2i", 0.493, 0.2524, 0.6753]], "relaxed_in": "r²SCAN+rVV10", "starting_structure": "a measured one from the Crystallography Open Database"}, "values": {"optical_gap_by_G₀W₀_and_the_Wannier–Mott_model_in_eV": "2.33 (with the binding by the Wannier–Mott model)", "energy_of_the_lowest_direct_exciton_by_G₀W₀_and_the_Wannier–Mott_model_in_eV": 2.37, "excess_of_the_least_direct_gap_over_the_band_gap_by_G₀W₀_before_the_exciton_in_eV": 0.05, "binding_energy_of_the_exciton_that_the_optical_gap_counts_in_eV": "0.12 (by the Wannier–Mott model)", "band_gap_by_G₀W₀_before_the_exciton_in_eV": 2.45, "is_found_to_have_a_dark_or_weak_lowest_exciton_with_no_bright_line_within_0.4_eV_(counted_as_no_if_its_brightness_isn't_calculated)": false}, "notes_on_the_results": {"notes": ["Band gap by G₀W₀: 2.45 eV, indirect, from the zone-boundary point k = (0.5, −0.5, 0) to a point near k = (−0.48, 0.2, 0.29). The least direct gap is 2.49 eV, at the zone-boundary point k = (0.5, −0.5, 0). Other k-points, in another valley or along a flat band, lie so near an edge in energy that whether the gap is direct is too close to tell. Taken at face value, the valence band is 0.01 eV lower at the zone-boundary point k = (0.5, 0, 0) than at the zone-boundary point k = (0.5, −0.5, 0), and the conduction band is 0.05 eV higher at the zone-boundary point k = (0.5, −0.5, 0) than at a point near k = (−0.48, 0.2, 0.29). In r²SCAN+rVV10 the valence-band top is at the zone-boundary point k = (0, 0.5, 0), where G₀W₀'s band is too near its own top to tell which is higher. Here k is in the reciprocal axes of the conventional cell.", "The exciton is too wide for the equation's k-meshes, so its binding there isn't settled. The Wannier–Mott model stands in, with r²SCAN's masses and an electronic permittivity of 6.62 by perturbation theory. It gives a binding energy of 0.12 eV. The exciton's brightness isn't calculated.", "Optical gap: 2.33 eV, with a numerical error of about 0.09 eV. The binding energy is taken off the band gap, which lies a little under the least direct one.", "Spin–orbit coupling narrows r²SCAN's gap by 0.04 eV, which isn't included."], "on_the_method": {"caveats": ["The exciton is too wide for the equation's k-meshes, so its binding there isn't settled. The Wannier–Mott model stands in, with r²SCAN's masses and an electronic permittivity of 6.62 by perturbation theory. It gives a binding energy of 0.12 eV."], "uncertainty_of_the_calculation": {"optical gap": "0.09 eV"}}}, "run_times": {"this_calculation": ["G₀W₀@r²SCAN quasiparticle energies with their ground state, 3 runs (16 atoms): from 51 s (2 k-points, 1,210 bands, 100 eV screening cutoff) to 90 s (4 k-points, 1,210 bands, 100 eV screening cutoff) on 4 vCPUs (Intel Xeon), summing to 3.8 min.", "G₀W₀@r²SCAN quasiparticle energies with their ground state, 2 runs (16 atoms): 34 s (16 k-points, 1,210 bands, 100 eV screening cutoff) and 56 s (2 k-points, 4,729 bands, 260 eV screening cutoff) on 60 vCPUs (AMD EPYC).", "G₀W₀@r²SCAN quasiparticle energies with their ground state (16 atoms, 2 k-points, 2,452 bands, 165 eV screening cutoff): 30 s on 16 vCPUs (AMD EPYC).", "r²SCAN+rVV10 single point with band energies (16 atoms, 24 k-points, bands at 6 k-points): 15 s on 4 vCPUs (Intel Xeon 6975P-C).", "r²SCAN single point, 2 runs (16 atoms): 10 s (24 k-points) and 1.7 min (100 k-points) on 4 vCPUs (Intel Xeon).", "r²SCAN single point with band energies, 5 runs (16 atoms): from 11 s (100 k-points, bands at 18 k-points) to 21 s (100 k-points, bands at 1 k-point) on 16 vCPUs, summing to 87 s.", "r²SCAN single point with band energies, 2 runs (16 atoms, 24 k-points): 19 s (bands at 4 k-points) and 48 s (bands at 45 k-points) on 4 vCPUs (Intel Xeon Platinum 8488C).", "r²SCAN DFPT permittivity and Born charges with their ground state (16 atoms, 64 k-points, 240-point k-mesh for the field's response in a reduced basis): 8.1 min on 16 vCPUs (AMD EPYC).", "BSE@r²SCAN singlet and triplet excitons with their ground state and RPA screening, 3 runs (16 atoms, 11 valence and 7 conduction bands, 388 empty bands in the screening, 50 eV screening cutoff): from 86 s (18 k-points) to 4.7 min (32 k-points) on 16 vCPUs, summing to 11 min.", "r²SCAN+SOC single point with band energies (16 atoms, 24 k-points, with a search for the band edges over many further k-points): 4.0 min on 16 vCPUs (Intel Xeon).", "Together these used 8.5 vCPU-hours."]}}